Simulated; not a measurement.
{"property": "migration barrier of a dopant or an impurity", "host": "Rh", "host_structure": "fcc", "guest": "Mo", "defect": "Mo on a site of Rh, paired with a vacancy of Rh", "definition": "The highest point of the lowest path that was found on which the guest can travel without end in at least one direction, counted from the defect's lowest form (a form is a relaxed local minimum). As for diffusion in equilibrium, the path needn't pass through that form, though a guest that starts there has to get out of it first. Only paths on which the vacancy stays within 3.9 Å of the guest's site count, so the path has any way that the vacancy needs round the guest as well as their exchange. It leaves out the energy to form the vacancy.", "method": "Plane-wave PAW DFT in our DFT code, on the host's r²SCAN lattice, with the supercell fixed and all atoms free. Forms were relaxed from many starts and joined by climbing-image elastic bands, in r²SCAN at 420 eV, in 108 sites with 2×2×2 k-points. In all it took 7 relaxations and 7 bands in r²SCAN. r²SCAN's barrier is from single points on the deciding structures, at 520 eV with 4×4×4 k-points. It has no spin polarisation. There is no zero-point, thermal, spin–orbit or added dispersion term.", "known_errors": "r²SCAN missed 10 measured activation energies of solutes in Cu and Al by 0.23 eV on average (at worst 0.56 too low). No other host was checked. The search can miss a lower form or path. A second one, with other random starts and twice the effort, moved 3 of 97 barriers by over 0.1 eV. VASP, on the same structures, came within 0.02 eV of 18 r²SCAN barriers of closed-shell defects in hosts with a gap, on average, and 0.11 at worst.", "migration_barrier_eV": {"r2SCAN": 2.02}, "r2SCAN_barrier_is_for_travel": "in all three dimensions", "highest_hop_in_which_the_guest_moves": {"top_over_the_lowest_form_eV": {"r2SCAN": 2.02}, "top_over_its_own_lower_end_in_r2SCAN_as_relaxed_eV": 1.95}, "diffusion_by_thermal_vacancies": {"about": "The activation energy is the formation energy, less the binding (positive if they attract), plus the migration barrier, all in r²SCAN.", "r2SCAN_vacancy_formation_eV": 1.81, "r2SCAN_binding_of_the_lowest_pair_eV": -0.06, "r2SCAN_activation_energy_eV": 3.89}, "directions": {"about": "These are r²SCAN's as relaxed, and those by extent count from form A. Directions and planes are in the conventional cell, and stand for their equivalents, which together may span more dimensions than one path does. All but the lowest had a lighter search, and so are upper bounds.", "r2SCAN_barriers_by_extent_of_travel_eV": {"in all three dimensions": 1.97}}, "path": {"about": "Structures and energies here are r²SCAN's as relaxed, before the final single points, and energies count from form A. A letter stands for all of a form's copies by symmetry, and a hop may be taken either way. Up to five of the lowest forms are listed, with those on the path. Other atoms than those named may lie well off their sites.", "forms": {"A": {"r2SCAN_energy_eV": 0.0, "is": "Mo on a site of Rh, with a site of Rh empty 3.8 Å from its own. Nearest to the guest are 12 Rh at 2.66 to 2.68 Å."}, "B": {"r2SCAN_energy_eV": 0.01, "is": "Mo on a site of Rh, with a site of Rh empty 2.7 Å from its own. Nearest to the guest are 11 Rh at 2.62 to 2.70 Å."}}, "hops": [{"hop": 1, "between": ["B", "A"], "largest_moves": "Rh by 2.6 Å", "r2SCAN_energies_along_it_eV": [0.01, 0.42, 1.43, 1.8, 1.37, 0.43, 0.0]}, {"hop": 2, "between": ["B", "B"], "largest_moves": "Mo by 2.6 Å", "r2SCAN_energies_along_it_eV": [0.01, 0.39, 1.45, 1.97, 1.38, 0.39, 0.01], "is_the_highest": true}], "a_sequence_of_hops_that_repeats": [1, 2, 1], "at_the_highest_saddle": "Nearest to the guest are 4 Rh at 2.43 Å and 4 Rh at 2.92 Å."}, "r2SCAN_as_relaxed_by_sites_in_the_supercell_eV": {"108": 1.97}, "structures": {"about": "The cells are the host's r²SCAN ones. The atoms are those within 4.5 Å of the guest, in Å from it, as r²SCAN relaxed them. The saddle needn't lie beside the lowest form.", "space_group": "Fm-3m (225)", "conventional_cell_ang": [[3.8, 0.0, 0.0], [0.0, 3.8, 0.0], [0.0, 0.0, 3.8]], "supercell_ang": [[0.0, 0.0, 11.4], [11.4, 0.0, 0.0], [0.0, 11.4, 0.0]], "lowest_form": ["Mo 0.00 0.00 0.00", "Rh -1.90 1.87 0.00", "Rh -1.90 0.00 -1.87", "Rh -1.90 0.00 1.87", "Rh -1.90 -1.87 0.00", "Rh 0.01 -1.88 -1.88", "Rh 0.01 -1.88 1.88", "Rh 0.01 1.89 -1.88", "Rh 0.01 1.89 1.89", "Rh 1.91 0.00 -1.89", "Rh 1.91 -1.89 0.00", "Rh 1.91 0.00 1.89", "Rh 1.91 1.89 0.00", "Rh 0.01 -3.80 0.00", "Rh 0.01 0.00 -3.80", "Rh 0.01 0.00 3.80", "Rh 0.01 3.80 0.00", "Rh 3.84 0.00 0.00"], "highest_saddle": ["Mo 0.00 0.00 0.00", "Rh -0.97 0.97 2.00", "Rh -0.97 0.97 -2.01", "Rh 0.97 -0.97 2.00", "Rh 0.97 -0.97 -2.00", "Rh -0.89 2.78 0.00", "Rh -2.78 0.89 0.00", "Rh 0.89 -2.78 0.00", "Rh 2.78 -0.89 0.00", "Rh 0.96 2.83 1.88", "Rh -2.83 -0.96 1.88", "Rh 0.96 2.83 -1.89", "Rh -2.83 -0.96 -1.89", "Rh 2.83 0.96 1.88", "Rh -0.96 -2.83 1.88", "Rh 2.83 0.96 -1.89", "Rh -0.96 -2.83 -1.89", "Rh -2.83 -2.83 0.00", "Rh 2.83 2.83 0.00", "Rh -0.97 -0.97 3.82", "Rh 0.97 0.97 3.82", "Rh -0.97 -0.97 -3.82", "Rh 0.97 0.97 -3.82", "Rh -2.85 2.85 1.90", "Rh -2.85 2.85 -1.90", "Rh 2.85 -2.85 1.90", "Rh 2.85 -2.85 -1.90"]}, "warnings_in_any_run_including_those_set_aside": {"cutoff_below_recommended": "The cutoff of 420 eV is below the recommended 500 eV."}, "run_times": ["a stretch of the search, which is many r²SCAN relaxations and elastic bands, in our DFT code, 2 runs (107 atoms): 782 to 6,659 s each on 16 vCPUs (AMD EPYC).", "r²SCAN single point, at the higher cutoff and on the finer mesh, in our DFT code, 4 runs (107 atoms): 550 to 686 s each on 16 vCPUs (AMD EPYC).", "r²SCAN relaxation and single point of a cell without the pair, in our DFT code, 3 runs (107 to 108 atoms): 448 to 641 s each on 16 vCPUs (AMD EPYC)."]}